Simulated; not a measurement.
{"formula": "Nb4WRh", "space_group": "P2/m", "property": "optical response and colour of a metal", "method": {"name": "r²SCAN", "program": "dft", "known_error": "In our tests on 21 metals, its reflectance near 633 nm missed the measured one by 4 percentage points in the median, but by 19 to 28 in copper, TiN and AuAl₂, and in an earlier test by 38 in VN."}, "notes": ["The spectrum is that of independent particles, without local fields or spin–orbit coupling. The free electrons' damping isn't calculated, but taken as 0.1 eV. The transitions between bands are smeared by 0.1 eV, and their lifetimes, which would smooth peaks and dips, are left out.", "A reflectance is a flat surface's at normal incidence, and the colour is that of its mirror reflection in daylight. They and ε are means over polarisations. The film is free-standing and has that mean ε, and the sunlight is AM1.5G. The sphere is far smaller than the wavelength, and a value for a range is a mean over photon energy.", "The lowest plasmon is taken as the first energy at which ε₁ rises through zero with an ε₂ under 2, or under 5 if that zero is sharp. The strongest peak of energy loss can lie far higher. Over 8 eV ε₁ often grazes zero, so the plasmon can be many eV wide, and another zero could have counted. Its energy hasn't been tested against measurement."], "values": {"unscreened_plasma_energy_of_free_electrons_eV": 4.08, "least_unscreened_plasma_energy_over_polarisations_eV": 3.77, "polarisation_of_plasmon_and_onset": "in the direction in which the crystal conducts best", "lowest_plasmon_eV": 12.26, "interband_onset_eV": null, "reflectance_percent": {"450 nm": 58, "550 nm": 64, "633 nm": 69, "650 nm": 69}, "permittivity_at_633_nm": {"ε1": -13, "ε2": 31}, "interband_ε2": {"0.5 eV": 130, "0.75 eV": 88, "1 eV": 66, "1.25 eV": 54, "1.5 eV": 49, "2 eV": 30, "3 eV": 18, "5 eV": 17}, "plasmonic_quality_−ε1/ε2_at_633_nm": 0.43, "colour_CIELAB": {"L*": 84, "a*": 1, "b*": 6, "C*": 6}, "sunlight_absorbed_by_an_opaque_piece_percent": 32, "daylight_through_a_10_nm_film_percent": 16, "width_of_hyperbolic_range_eV": 0.0, "absorption_of_a_small_sphere_in_water_um2_per_um3": {"400 to 700 nm": 12, "700 to 1350 nm": 2.7}, "mean_interband_ε2_from_800_to_2500_nm": 72}, "structure": {"cell": {"a": 7.215, "b": 3.253, "c": 9.085, "beta": 108.24}, "sites": [["Nb", "1a", 0, 0, 0], ["Nb", "1c", 0, 0, 0.5], ["Nb", "2n", 0.0041, 0.5, 0.2492], ["Nb", "2n", 0.3358, 0.5, 0.5824], ["Nb", "2n", 0.3372, 0.5, 0.0864], ["W", "2m", 0.3381, 0, 0.3317], ["Rh", "2m", 0.3331, 0, 0.8349]], "relaxed_in": "r²SCAN", "starting_structure": "a calculated one from the Alexandria database"}, "ground_state": {"method": "r²SCAN", "program": "dft", "energy_above_hull_meV_per_atom": 44, "magnetic_order": "none"}, "notes_on_the_results": {"notes": ["The free electrons' plasma energy is 4.08 eV (4.2 at 48° from a, 4.2 along b and 3.8 at 30° from c). The plasmon is given for light polarised in the direction in which the crystal conducts best. With the transitions between bands, the lowest plasmon lies at 12.26 eV, where that polarisation's ε₁ rises through zero and ε₂, with the free electrons' part, is 2.0.", "For light polarised in the direction in which the crystal conducts best, the ε₂ of the transitions between bands is already over 1 at 0.3 eV, the lowest energy that is looked at, so no onset is given. A clear window, in which it stays under 1 just above the plasmon, is looked for only where the plasmon lies under 5 eV.", "At 633 nm, depending on the polarisation, the reflectance runs from 68 to 71%, a contrast of 3 points.", "The absorption of a small sphere of it in water has no strong, clear peak between 0.5 and 5 eV, but rises to 31 μm² per μm³ by 5 eV. The sphere's plasmon needs ε₁ near −3.5 and a small ε₂.", "From 3.80 eV to 4.27 eV, ε₁ is negative for one polarisation and positive for another. But to count as hyperbolic it has to be larger in size than ε₂ in both, and no such range is 0.05 eV wide. Within that stretch it comes nearest at 4.15 eV, where ε is −0.92 + 17i perpendicular to the bc plane and 0.99 + 18i along c."]}, "run_times": {"this_property": ["r²SCAN single point with independent-particle optics (12 atoms, 280 k-points, 140-point k-mesh for the optics, 206 bands, k·p interpolation between the k-points): 72 s on 16 vCPUs (AMD EPYC)."]}}